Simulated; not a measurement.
{"formula": "Sm(OH)2Br", "space_group": "P2_1/m", "property": "effective masses", "method": {"name": "r²SCAN+rVV10 without spin–orbit coupling or phonons, as the bare bands' conductivity masses, averaged over each edge's carriers at 300 K", "program": "Our DFT code and BoltzTraP2 26.3.1", "known_error": "We have no test with 4f electrons in the core, and in our tests against HSE06 with spin–orbit coupling, r²SCAN's mean masses were 8% off for the electrons of 12 semiconductors and 13% off for the holes of nine, which were mostly too light."}, "notes": ["A carrier's mass is the harmonic mean over directions.", "The distance to the next band is the least at one k-point, among the states within 0.1 eV of the edge.", "Real 4f levels, which are left out, can lie within the gap, and then take the place of a band edge.", "The remaining notes are on the crystal's structure and ground state.", "Sm is calculated as trivalent, with its 4f electrons held in the core, so their moment and levels are left out. Its PAW file is pslibrary's, regenerated with an added f projector that was set by agreement with VASP.", "Sm's empty 4f level may really lie below the conduction band, and narrow the gap.", "The gap in r²SCAN+rVV10 is usually too narrow, unless a real 4f level lies inside it."], "caution": "The crystal's structure or ground state is in some doubt; see the notes after the results.", "structure": {"cell": {"a": 6.172, "b": 3.843, "c": 6.998, "beta": 111.97}, "sites": [["Sm", "2e", 0.1942, 0.25, 0.3767], ["O", "2e", 0.0684, 0.25, 0.6587], ["O", "2e", 0.6031, 0.25, 0.4237], ["H", "2e", 0.1908, 0.25, 0.7945], ["H", "2e", 0.6145, 0.25, 0.2895], ["Br", "2e", 0.7328, 0.25, 0.9401]], "relaxed_in": "r²SCAN+rVV10", "starting_structure": "a calculated one, made by putting other elements into a structure from the Materials Project or the Crystallography Open Database and relaxing it with the learned potential PET-OMat"}, "values": {"electron_mass_mₑ": 0.9, "electron_masses_by_direction_mₑ": {"at 4° from [101]": 0.55, "along b": 1.1, "at 12° from [10−1]": 1.7}, "electron_density_of_states_mass_mₑ": 0.94, "effective_density_of_conduction_states_at_300_K_per_cm3": 2.3e+19, "conduction_bottom_at": "Γ", "distance_to_the_next_conduction_band_eV": 0.79, "hole_mass_mₑ": 1.5, "hole_masses_by_direction_mₑ": {"along a": 0.67, "along b": 2.2, "normal to the ab plane": 9.9}, "hole_density_of_states_mass_mₑ": 2.2, "effective_density_of_valence_states_at_300_K_per_cm3": 8.5e+19, "valence_top_at": "Γ", "distance_to_the_next_valence_band_eV": 0.05}, "ground_state": {"method": "r²SCAN+rVV10", "program": "our DFT code", "energy_above_hull_meV_per_atom": 0, "magnetic_order_without_4f_moments": "none"}, "notes_on_the_results": {"notes": ["The remaining notes are on the crystal's structure and ground state.", "The crystal's strongest bonds, judged by their lengths, formed layers before its relaxation, and now form a three-dimensional network."]}, "run_times": {"this_property": ["Our DFT code, r²SCAN+rVV10 single point with band energies, 5 runs (12 atoms, 60 k-points): from 6 s (bands at 260 k-points) to 13 s (bands at 320 k-points) on 16 vCPUs (Intel Xeon), summing to 40 s.", "BoltzTraP2, band interpolation and Boltzmann transport (12 atoms, 3 bands, 615 irreducible k-points): 10 s on 4 vCPUs (Intel Xeon).", "Together these used 11 vCPU-minutes."]}}